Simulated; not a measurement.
{"formula": "Rb2Pm2HfSe6", "space_group": "C2/m", "property": "effective masses", "method": {"name": "r²SCAN+rVV10 without spin–orbit coupling or phonons, as the bare bands' conductivity masses, averaged over each edge's carriers at 300 K", "program": "Our DFT code and BoltzTraP2 26.3.1", "known_error": "We have no test with 4f electrons in the core, and in our tests against HSE06 with spin–orbit coupling, r²SCAN's mean masses were 8% off for the electrons of 12 semiconductors and 13% off for the holes of nine, which were mostly too light."}, "notes": ["A carrier's mass is the harmonic mean over directions.", "The distance to the next band is the least at one k-point, among the states within 0.1 eV of the edge.", "Real 4f levels, which are left out, can lie within the gap, and then take the place of a band edge.", "Coordinates of k are in the reciprocal axes of the conventional cell.", "The remaining notes are on the crystal's structure and ground state.", "Pm is calculated as trivalent, with its 4f electrons held in the core, so their moment and levels are left out. Its PAW file is pslibrary's, regenerated with an added f projector that was set by agreement with VASP.", "The gap in r²SCAN+rVV10 is typically 20 to 30% too narrow, by our tests.", "With spin–orbit coupling a gap in r²SCAN+rVV10 is usually too narrow, so it needn't be nearer the real one than the gap without.", "The ground state's values with spin–orbit coupling are our DFT code's without it, plus the changes that VASP finds in r²SCAN, since our DFT code can't add it with our PAW files that hold 4f electrons in the core."], "caution": "The crystal's structure or ground state is in some doubt; see the notes after the results.", "structure": {"cell": {"a": 7.18, "b": 12.32, "c": 8.41, "beta": 107.28}, "sites": [["Rb", "4g", 0, 0.1731, 0], ["Pm", "4h", 0, 0.3333, 0.5], ["Hf", "2c", 0, 0, 0.5], ["Se", "4i", 0.2402, 0, 0.3064], ["Se", "8j", 0.2235, 0.1541, 0.6953]], "relaxed_in": "r²SCAN+rVV10", "starting_structure": "a calculated one from the Alexandria database"}, "values": {"electron_mass_mₑ": 0.67, "electron_masses_by_direction_mₑ": {"along b": 0.36, "at 20° from the normal to the bc plane": 0.87, "at 13° from [10−1]": 1.9}, "electron_density_of_states_mass_mₑ": 0.89, "effective_density_of_conduction_states_at_300_K_per_cm3": 2.1e+19, "conduction_bottom_at": "zone-boundary point k = (0, 1, 0)", "distance_to_the_next_conduction_band_eV": 0.26, "hole_mass_mₑ": 0.72, "hole_masses_by_direction_mₑ": {"along b": 0.44, "along a": 0.55, "normal to the ab plane": 11}, "hole_density_of_states_mass_mₑ": 1.4, "effective_density_of_valence_states_at_300_K_per_cm3": 4.2e+19, "valence_top_at": "Γ", "distance_to_the_next_valence_band_eV": 0.0}, "ground_state": {"method": "r²SCAN+rVV10", "program": "our DFT code", "energy_above_hull_meV_per_atom": 19, "magnetic_order_without_4f_moments": "none"}, "notes_on_the_results": {"notes": ["The remaining notes are on the crystal's structure and ground state.", "The ground state's band edges weren't searched for again with spin–orbit coupling, so its gap with that may be too wide."]}, "run_times": {"this_property": ["Our DFT code, r²SCAN+rVV10 single point with band energies, 6 runs (11 atoms, 24 k-points): from 6 s (bands at 56 k-points) to 33 s (bands at 320 k-points) on 16 vCPUs, summing to 2.0 min.", "BoltzTraP2, band interpolation and Boltzmann transport (11 atoms, 6 bands, 629 irreducible k-points): 26 s on 4 vCPUs (AMD EPYC).", "Together these used 34 vCPU-minutes."]}}